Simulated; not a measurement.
{"title": "The resistivity that dilute N adds to Ru", "method": "Plane-wave PAW DFT in our DFT code, at 570 eV with a Fermi–Dirac smearing of 0.1 eV. In a small cell of 72 sites, r²SCAN relaxed each defect from one or more shaken starts with no symmetry, and the lowest end was searched for lower electronic and magnetic states in each functional but LAK, which is run without spin, and only where r²SCAN finds no moment. A moment that gains under 0.01 eV is dropped. That form, and up to two within 0.2 eV of it, were then relaxed with their symmetry held in a large cell of 216 sites at the crystal's own lattice, which chose between them. The resistivity is that of a lone defect in the infinite metal, to all orders in the large cell's self-consistent potential (on 3×3×3 k-points), and is averaged over its equivalent sites and orientations. One at.% is one defect for each 100 of the crystal's atoms. At the Ru site, a separate search in that small cell began with the guest in holes beside the empty site. A few of its lowest new ends were further starts, and were ranked in the large cell too. One is taken if it's lower by about 0.02 eV or more. PBEsol, RPBE and LAK take the same structure, scaled to their own volume of the crystal. It's the cold, dilute limit, with no phonons, clusters or Kondo effect, and with no spin–orbit coupling unless that is named.", "our tests": "In our r²SCAN tests on about ten symmetric defects in six good metals, a denser mesh or a smearing of 0.04 eV changed the resistivity by at most 2%, and a cell of half the size by at most 4% (or 5% for one very weak scatterer). On 28 impurities' places, about twice as many fresh starts of the same kinds found nothing lower by more than about 0.01 eV, but other kinds of start often did. The functionals' spread is no bound on the error. Every guest between the sites also had a separate search, which began with it in a host atom's place. That found a lower form for about one in twelve, all in compounds, and their records give that form or tell of it. About half of all the guests between the sites also had a wider search in VASP, which led to a form lower than ours for about 4% of them, so some of the rest probably have one too. Where H, B, C, N, O, F, P, S, Cl or Ar stands for a host atom, it was also searched from farther off that site. That found a lower form or pair at about one site in five, as their records say. Other guests had that search only in a few roomy hosts. About 600 of the searched sites also had a wider search in VASP, which led to a still lower form or pair at about 4% of them, so some of the rest probably have one too.", "lab check": "This method passed its lab check on elemental metals. The main method differed from the measured residual resistivities of 67 solutes and vacancies, in 12 elemental metals, by 30% on average, where our limit for passing is 35%. The 6 vacancies were off by a factor of 1.6 on average (5 too high), and the 12 solutes in cobalt by a factor of 1.6 on average (11 too low). The worst was a magnetic solute, too low by a factor of 4.9 in r²SCAN, but within a quarter in three other functionals. The main method differed from 6 less certain values, among them Ru's only two, by a factor of 2.3 on average. We found no measurement for Rh, Ir or a compound.", "host": {"formula": "Ru", "structure": "hcp", "space group": "P6_3/mmc (194)", "a, b and c in r²SCAN, Å": [2.705, 2.705, 4.264]}, "defects": [{"defect": "N between the sites", "the added resistivity in the dilute limit, in µΩ·cm per at.%, as a mean over directions": {"r²SCAN": 4.81, "PBEsol": 4.75, "RPBE": 4.84, "LAK": 5.02}, "the methods' range, as % of their mean": 6, "that resistivity along each axis, in r²SCAN": {"a": 5.31, "c": 3.8}, "that resistivity from the small cell, in r²SCAN": {"relaxed": 4.86}, "the relaxed defect, in r²SCAN": {"nearest atoms' distances from it, Å (and those of their sites in the perfect crystal)": ["6 Ru at 2.01 (1.89)"], "largest move of a host atom, Å": 0.12, "swelling of the crystal at a fixed number of sites, Å³, from the stress": 8.3, "Bader charge, e": -1.13}, "search": {"starts": 4, "of which ended in this form": 3, "next lowest ends, in r²SCAN": [{"eV higher, in the large cell": 0.18, "nearest atoms": {"Ru": 4}, "shortest distance, Å": 1.84}]}}, {"defect": "N bound to a vacancy on the Ru site", "the added resistivity in the dilute limit, in µΩ·cm per at.%, as a mean over directions": {"r²SCAN": 9.65, "PBEsol": 9.64, "RPBE": 9.75, "LAK": 9.9}, "the methods' range, as % of their mean": 3, "that resistivity along each axis, in r²SCAN": {"a": 10.3, "c": 8.37}, "that resistivity from the small cell, in r²SCAN": {"relaxed": 9.59, "with the host's atoms left on their sites": 8.4}, "the relaxed defect, in r²SCAN": {"nearest atoms' distances from it, Å (and those of their sites in the perfect crystal)": ["2 Ru at 1.97 (1.88)", "2 Ru at 1.98 (1.91)", "1 Ru at 2.04 (2.02)"], "largest move of a host atom, Å": 0.1, "distance from the site's middle, Å": 1.76, "swelling of the crystal at a fixed number of sites, Å³, from the stress": 2.2, "Bader charge, e": -1.04}, "search": {"starts": 6, "of which ended in this form": 1, "next lowest ends, in r²SCAN": [{"eV higher, in the large cell": 0.06, "nearest atoms": {"Ru": 3}, "shortest distance, Å": 1.93}, {"eV higher, in the large cell": 0.29, "nearest atoms": {"Ru": 4}, "shortest distance, Å": 1.93}]}}], "where it sits": {"about": "Each place's energy over the lowest one's, in eV, with any host atom that it replaces returned to the crystal. Vibrations are left out, and this doesn't say how much dissolves.", "between the sites": {"r²SCAN": 0.0, "PBEsol": 0.0, "RPBE": 0.0}, "bound to a vacancy on the Ru site": {"r²SCAN": 1.52, "PBEsol": 1.72, "RPBE": 1.42}}, "series": ["The resistivity of N between the sites in conductors for wiring", "The resistivity of foreign atoms between the sites of Ru", "The resistivity of N in place of an atom in conductors for wiring", "The resistivity of foreign atoms on the Ru site of Ru"], "structures, in r²SCAN": {"crystal": {"primitive vectors, Å": [[2.7045, 0.0, 0.0], [-1.3523, 2.3422, 0.0], [0.0, 0.0, 4.2635]], "atoms, Å": ["Ru 0 1.5615 1.0659", "Ru 1.3523 0.7807 3.1976"], "supercell, in primitive vectors": [[3, -3, 0], [-3, -6, 0], [0, 0, -4]]}, "N between the sites": {"place in the crystal, Å": [0.0, 0.0, 0.0], "nearest atoms, from there": ["N 0 0 0", "Ru 1.454 -0.84 1.1", "Ru 1.454 0.84 -1.1", "Ru 0 1.679 1.1", "Ru 0 -1.679 -1.1", "Ru -1.454 -0.84 1.1", "Ru -1.454 0.84 -1.1", "Ru 2.746 1.585 1.091", "Ru 0 -3.171 1.091", "Ru 0 3.171 -1.091", "Ru 2.746 -1.585 -1.091", "Ru -2.746 -1.585 -1.091", "Ru -2.746 1.585 1.091", "Ru 1.359 -0.784 -3.217", "Ru 0 1.569 -3.217", "Ru 1.359 0.784 3.217", "Ru -1.359 -0.784 -3.217", "Ru 0 -1.569 3.217", "Ru -1.359 0.784 3.217"]}, "N bound to a vacancy on the Ru site": {"place of the site that lost its atom, Å": [0.0, 1.561, 1.066], "nearest atoms, from there": ["N -1.275 0.736 -0.968", "Ru 1.314 -0.759 2.123", "Ru 0.014 1.54 2.144", "Ru -1.327 -0.782 2.144", "Ru 1.357 -0.783 -2.14", "Ru 0.083 1.581 -2.143", "Ru -1.327 -0.863 -2.143", "Ru 2.689 -0.001 0.003", "Ru 1.346 -2.328 0.003", "Ru 1.393 2.358 0.022", "Ru -1.346 -2.385 0.022", "Ru -1.317 2.429 0.043", "Ru -2.762 -0.074 0.043", "Ru 2.695 1.56 -2.124", "Ru -0.004 -3.114 -2.124", "Ru 2.704 1.557 2.127", "Ru 0.004 -3.12 2.127", "Ru -2.698 1.558 2.152", "Ru -2.741 1.583 -2.113", "Ru -0.002 0.001 4.253", "Ru 0.011 -0.006 -4.274", "Ru 1.348 3.894 -2.136", "Ru -2.698 -3.114 -2.136", "Ru 4.055 -0.785 2.132", "Ru 2.707 -3.12 2.132", "Ru 4.059 -0.784 -2.132", "Ru 2.708 -3.123 -2.132"]}}, "run_times": ["r²SCAN relaxation of the perfect crystal in our DFT code (2 atoms): 9 s on 8 vCPUs (AMD EPYC).", "r²SCAN relaxations from several starts, without symmetry, in our DFT code, 4 runs (72 to 73 atoms): 984 to 1,886 s each on 16 vCPUs (AMD EPYC, Intel Xeon).", "r²SCAN relaxation in our DFT code, 4 runs (216 to 217 atoms): 166 to 759 s each on 16 vCPUs (AMD EPYC).", "r²SCAN search for lower electronic states in our DFT code, 2 runs (72 to 73 atoms): 559 to 2,268 s each on 16 vCPUs (AMD EPYC, Intel Xeon 6975P-C).", "PBEsol stresses of the perfect crystal, for its volume, in our DFT code (2 atoms): 14 s on 8 vCPUs (AMD EPYC).", "PBEsol search for lower electronic states in our DFT code, 2 runs (72 to 73 atoms): 113 to 460 s each on 16 vCPUs (AMD EPYC).", "RPBE stresses of the perfect crystal, for its volume, in our DFT code (2 atoms): 15 s on 8 vCPUs (AMD EPYC).", "RPBE search for lower electronic states in our DFT code, 2 runs (72 to 73 atoms): 170 to 442 s each on 16 vCPUs (AMD EPYC, Intel Xeon).", "r²SCAN residual resistivity in our DFT code, 4 runs (72 to 217 atoms): 89 to 384 s each on 16 vCPUs (AMD EPYC).", "PBEsol residual resistivity in our DFT code (217 atoms): 227 s on 16 vCPUs (AMD EPYC).", "RPBE residual resistivity in our DFT code, 2 runs (216 to 217 atoms): 285 to 1,000 s each on 16 vCPUs (AMD EPYC, Intel Xeon).", "LAK stresses of the perfect crystal, for its volume, in our DFT code (2 atoms): 19 s on 8 vCPUs (AMD EPYC).", "LAK residual resistivity in our DFT code (217 atoms): 372 s on 16 vCPUs (AMD EPYC).", "r²SCAN single point on the perfect supercell in our DFT code, 2 runs (72 to 216 atoms): 18 to 37 s each on 16 vCPUs (AMD EPYC).", "PBEsol single point on the perfect supercell in our DFT code (216 atoms): 38 s on 16 vCPUs (AMD EPYC).", "RPBE single point on the perfect supercell in our DFT code (216 atoms): 33 s on 16 vCPUs (AMD EPYC).", "r²SCAN stresses of the perfect crystal, for its volume, in our DFT code (2 atoms): 17 s on 8 vCPUs (AMD EPYC).", "r²SCAN relaxation in our DFT code, in which at least one calculation stopped for want of memory: 794 s on 16 vCPUs (Intel Xeon).", "r²SCAN relaxation in our DFT code (216 atoms): 42 s on one H100.", "r²SCAN residual resistivity in our DFT code, in which at least one calculation stopped for want of memory: 734 s on 16 vCPUs (AMD EPYC).", "r²SCAN residual resistivity in our DFT code (216 atoms): 36 s on one H100.", "PBEsol residual resistivity in our DFT code, in which at least one calculation stopped for want of memory: 460 s on 16 vCPUs (AMD EPYC).", "PBEsol residual resistivity in our DFT code (216 atoms): 33 s on one H100.", "LAK residual resistivity in our DFT code, in which at least one calculation stopped for want of memory: 488 s on 16 vCPUs (Intel Xeon).", "LAK residual resistivity in our DFT code (216 atoms): 48 s on one H100."]}